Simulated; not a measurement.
{"formula": "Nb2O(PO4)2", "space_group": "Cmce", "property": "band gap and magnetic moments under pressure", "method": {"name": "r²SCAN, from cells of slightly less and more volume with the shape and atoms relaxed, at 0 K", "program": "dft", "known_error": "In our tests of r²SCAN on nine mostly stiff crystals without moments, the gap's dE/d ln V was on average 1.0 eV from the measured one and its dE/dP 7 meV per GPa, though a soft crystal's error per GPa can be many times that, and those tests say nothing of a magnet's slopes."}, "notes": ["The remaining notes are on the crystal's structure and ground state.", "r²SCAN can choose the wrong magnetic order, or give one to a crystal that really has none."], "caution": "Some of these results are doubtful; see the notes after them.", "structure": {"cell": {"a": 6.542, "b": 8.58, "c": 11.707}, "sites": [["Nb", "8f", 0, 0.2038, 0.0584], ["P", "8f", 0, 0.1061, 0.3513], ["O", "4a", 0, 0, 0], ["O", "8f", 0, 0.0643, 0.6218], ["O", "8f", 0, 0.1346, 0.2245], ["O", "16g", 0.1765, 0.1962, 0.4135]], "relaxed_in": "r²SCAN", "starting_structure": "a calculated one from the Materials Project"}, "values": {"gap_slope_with_pressure_meV_per_GPa": null, "gap_slope_with_log_volume_eV": null, "least_direct_gap_slope_with_log_volume_eV": null, "log_moment_slope_with_log_volume": 0.5, "hydrostatic_bulk_modulus_GPa": 164}, "ground_state": {"method": "r²SCAN", "program": "dft", "energy_above_hull_meV_per_atom": 73, "band_gap_eV": 0.96, "magnetic_order": "antiferromagnetic"}, "notes_on_the_results": {"notes": ["With 2% less and more volume (steps of 0.02 in ln V), and the shape and atoms relaxed, in the same magnetic order, the pressure changes by +3.39 and −3.15 GPa, which is a bulk modulus of 164 GPa. Each 1% of volume changes a by 0.45%, b by 0.30% and c by 0.24%.", "The r²SCAN gap changes by +66 meV when squeezed and by −55 meV when stretched. Those make no single slope. The squeezed side alone gives a dE/d ln V of −3.30 eV and the stretched side −2.75, and neither counts as a result.", "The least direct gap changes by +64 meV when squeezed and by −53 meV when stretched. Those make no single slope. The squeezed side alone gives a dE/d ln V of −3.20 eV and the stretched side −2.67, and neither counts as a result.", "The integral of the spin density's size, which is 0.17 μB per atom, changes by −0.97% when squeezed and by +1.02% when stretched, so d ln m/d ln V is 0.50.", "The remaining notes are on the crystal's structure and ground state.", "Without a U, the gap in r²SCAN of a compound with moments on an open d shell can be several times too narrow."]}, "run_times": {"this_property": ["r²SCAN relaxation in a fixed cell, 6 runs (52 atoms, 72 k-points, spin-polarised): from 31 s (1 step) to 64 s (5 steps) on 16 vCPUs, summing to 5.0 min.", "r²SCAN single point with band energies, 3 runs (52 atoms, 72 k-points, bands at 35 k-points, spin-polarised): 42 to 58 s each on 16 vCPUs (AMD EPYC), summing to 2.4 min.", "Together these used 2.0 vCPU-hours."]}}